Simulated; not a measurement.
{"formula": "Ag2Te3S", "space_group": "Cc", "property": "spontaneous polarisation and its reversal", "method": {"name": "r²SCAN+rVV10, with a search for a non-polar structure from which the Berry phase could be followed, at 0 K", "program": "The DFT code, with our own scripts for that search", "known_error": "The error of these figures isn't known, since our tests against measurement counted no such run."}, "notes": ["The search went on to far references, which take a large shear, or a shift of over 1.2 Å for some atom or 0.56 Å as a root mean square.", "References were sought only in the crystal's primitive cell. An antipolar order that needs a larger cell wasn't tried, and could lie far lower, even below the crystal.", "The values leave out spin–orbit coupling.", "The remaining notes are on the crystal's structure and ground state.", "r²SCAN+rVV10 puts Cu's and Ag's filled d levels too high, so such a compound's gap is typically 0.6 to 1.1 eV too narrow, and can close."], "caution": "The crystal's structure or ground state is in some doubt; see the notes after the results.", "structure": {"cell": {"a": 7.32, "b": 12.256, "c": 8.227, "beta": 122.02}, "sites": [["Ag", "4a", 0, 0.0078, 0], ["Ag", "4a", -0.0483, 0.34, 0.4839], ["Te", "4a", 0.4309, 0.3541, 0.2042], ["Te", "4a", 0.4284, 0.3169, 0.723], ["Te", "4a", 0.4632, 0.1508, 0.4978], ["S", "4a", 0.4258, 0.0025, 0.1638]], "relaxed_in": "r²SCAN+rVV10", "starting_structure": "a calculated one from the Open Quantum Materials Database"}, "values": {"spontaneous_polarisation_μC_per_cm2": null, "switching_barrier_upper_bound_meV_per_atom": null, "polar_well_depth_upper_bound_meV_per_atom": null, "ideal_switching_field_upper_bound_MV_per_cm": null}, "ground_state": {"method": "r²SCAN+rVV10", "program": "dft", "energy_above_hull_meV_per_atom": 50, "magnetic_order": "none"}, "notes_on_the_results": {"notes": ["This run failed a check, so its figures are only in these notes, as calculated, and aren't given as values. In r²SCAN+rVV10 the crystal's own gap is only 0.06 eV, under our limit of 0.15 eV, below which a Berry phase may not be converged.", "No polarisation or barrier is given. The reference is a non-polar structure halfway to the reversed crystal, but it has no gap, or nearly none, in r²SCAN+rVV10 (whose gaps are usually too narrow). Each atom is taken straight to a nearby place of its kind in the reversed copy, so routes on which a group turns far, and most on which layers slide, aren't tried.", "Relaxed with its symmetry held, the reference has space group C2/c, and came out 11.1 meV per atom above the crystal.", "With its own axes and origin, it has a = 7.172 Å, b = 12.212 Å, c = 7.218 Å and beta = 111.96°, with Ag at 4e (0, 0.241, 0.25), Ag at 4e (0, 0.6031, 0.25), Te at 4e (0, 0.9024, 0.25), Te at 8f (0.2328, 0.4131, 0.4895) and S at 4c (0.25, 0.25, 0).", "A far one, in space group C2/c, lies 99.1 meV per atom above the crystal. It gives no polarisation, since it has no gap, or nearly none, in r²SCAN+rVV10 (whose gaps are usually too narrow).", "Of three far references that were found, DFT was given only the nearest two.", "The remaining notes are on the crystal's structure and ground state.", "The crystal's relaxation moved far from the starting structure."]}, "run_times": {"this_property": ["r²SCAN+rVV10 relaxation, 8 runs (12 atoms): from 12 s (63 k-points, 8 steps) to 71 s (135 k-points, 11 steps) on 16 vCPUs, summing to 4.8 min.", "r²SCAN+rVV10 single point, 3 runs (12 atoms): from 11 s to 24 s (both of those: 288 k-points) on 16 vCPUs, summing to 46 s.", "The learned potential PET-OMat, screening of polarisation-switching paths (12 atoms, 3 paths): 19 s on 4 vCPUs (Intel Xeon).", "r²SCAN+rVV10 relaxation, unconverged (12 atoms, 63 k-points, 30 steps): 98 s on 16 vCPUs (Intel Xeon).", "Together these used 1.9 vCPU-hours."]}}